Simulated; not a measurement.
{"formula": "YICl2", "space_group": "C2/m", "property": "Bader charges", "method": {"name": "r²SCAN+rVV10, with Bader's analysis of the density", "program": "our DFT code", "known_error": "In our tests on over 100 crystals, our DFT code's and VASP's mean charges of an element differed by 0.01 e in the median, and by about 0.3 e at most, in perchlorates, where our DFT code's match a calculation with all the electrons."}, "notes": ["A Bader charge is not an oxidation state: in a salt it's usually smaller, and in an alloy it also counts how the atoms share the space.", "Our own script averages the atoms' charges, and gives any maximum of the density on a bond between two like atoms of a non-metal or metalloid to those atoms.", "The values leave out spin–orbit coupling.", "The remaining notes are on the crystal's structure and ground state.", "The gap of a halide in r²SCAN+rVV10 is typically 25 to 35% too narrow, by our tests.", "With spin–orbit coupling a gap in r²SCAN+rVV10 is usually too narrow, so it needn't be nearer the real one than the gap without."], "values": {"mean_charges_e": {"Y": 2.11, "I": -0.64, "Cl": -0.74}, "mean_basin_volumes_Å3": {"Y": 14.5, "I": 52.2, "Cl": 34.1}}, "structure": {"cell": {"a": 6.738, "b": 12.883, "c": 6.453, "beta": 101.52}, "sites": [["Y", "4g", 0, 0.1686, 0], ["I", "4i", 0.2237, 0, 0.2785], ["Cl", "8j", 0.2767, 0.1888, 0.7659]], "relaxed_in": "r²SCAN+rVV10", "starting_structure": "a calculated one from the Open Quantum Materials Database"}, "ground_state": {"method": "r²SCAN+rVV10", "program": "our DFT code", "energy_above_hull_meV_per_atom": 22, "magnetic_order": "none"}, "run_times": {"this_property": ["Our DFT code, r²SCAN+rVV10 single point with Bader charges (8 atoms, 160 k-points): 23 s on 4 vCPUs (Intel Xeon)."]}}